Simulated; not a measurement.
{"formula": "Ac3OsBr3", "space_group": "P2_1/m", "property": "plasma frequency and Fermi velocity", "method": {"name": "r²SCAN+rVV10", "program": "The DFT code and BoltzTraP2 26.3.1", "known_error": "In our tests on 28 metals, its plasma frequencies missed the measured ones by 13% in the median and were mostly too high, most of all in the magnets Fe and FeSn, at 1.7 and 2.6 times the measured."}, "notes": ["BoltzTraP2 interpolated the bands from 2241 irreducible k-points. The sums over the Fermi surface are at 300 K, without spin–orbit coupling. The plasma frequency is Drude's, unscreened. All electrons are taken to have one mean free path λ, which isn't calculated. Correlations that make electrons heavier are left out."], "caution": "Some of these results are doubtful; see the notes after them.", "structure": {"cell": {"a": 9.295, "b": 4.439, "c": 12.544, "beta": 96.89}, "sites": [["Ac", "2e", 0.0936, 0.25, 0.3912], ["Ac", "2e", 0.1412, 0.25, 0.8525], ["Ac", "2e", 0.6612, 0.25, 0.3681], ["Os", "2e", 0.1262, 0.25, 0.6321], ["Br", "2e", 0.1039, 0.25, 0.1184], ["Br", "2e", 0.6165, 0.25, 0.6262], ["Br", "2e", 0.6176, 0.25, 0.1097]], "relaxed_in": "r²SCAN+rVV10", "starting_structure": "a calculated one from the Alexandria database"}, "values": {"plasma_frequency_eV": 0.49, "rms_fermi_velocity_1e5_m_per_s": 2.55, "resistivity_times_mean_free_path_1e-16_ohm_m2": 590, "lowest_plasma_frequency_eV": 0.19, "highest_plasma_frequency_eV": 0.79, "resistivity_times_mean_free_path_along_best_axis_1e-16_ohm_m2": 238, "resistivity_times_mean_free_path_along_worst_axis_1e-16_ohm_m2": null}, "ground_state": {"method": "r²SCAN+rVV10", "program": "dft", "energy_above_hull_meV_per_atom": 7, "magnetic_order": "none"}, "notes_on_the_results": {"notes": ["The plasma frequency is 0.79 eV along b, 0.23 at 16° from c and 0.19 at 16° from the normal to the bc plane, with a root mean square of 0.49. On their own k-mesh, these sums have 0.051 states per eV and atom at the Fermi level.", "The resistivity times λ is 238 × 10⁻¹⁶ Ω m² along b, 2000 at 9° from [10−1] and 2600 at 25° from the normal to the bc plane, with a harmonic mean of 590. A product of over 999 isn't given as a value, since it is only rough, and the k-mesh's noise can make it far too low.", "A plasma frequency under 0.2 eV may be mostly the k-mesh's noise.", "In this method it has few carriers, whose number rests on a slight overlap of the bands, so these figures are only rough.", "The remaining notes are on the crystal's structure and ground state.", "Another structure of this formula, one built by analogy with a form of Pr₃OsBr₃, in space group I4_132, lies 5 meV per atom below the crystal.", "The ground state's bands, in r²SCAN+rVV10, touch or overlap only slightly, and that functional can close a real gap."]}, "run_times": {"this_property": ["r²SCAN+rVV10 single point with band energies, 10 runs (14 atoms, 48 k-points): from 41 s (bands at 44 k-points) to 8.4 min (bands at 1,120 k-points) on 16 vCPUs, summing to 25 min.", "BoltzTraP2, band interpolation and Boltzmann transport, 5 runs (14 atoms): from 2 s (4 bands, 44 irreducible k-points) to 20 s (5 bands, 2,241 irreducible k-points) on 4 vCPUs (AMD EPYC), summing to 29 s.", "Together these used 6.8 vCPU-hours."]}}